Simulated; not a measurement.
{"formula": "SiC", "crystal": "3C-SiC", "space_group": "F-43m", "property": "how much a point defect lowers the lattice thermal conductivity", "of": {"defect": "Al on Si's site", "site": "4a (0, 0, 0)", "charge": -1, "unpaired_electrons": 0, "guest's_distance_from_that_site_in_r²SCAN_Å": 0.0, "masses_amu": {"Al": 27.0, "Si": 28.1}, "1e20_per_cm3_as_percent_of_the_atoms": 0.1}, "series": ["Defects on Si's site in 3C-SiC, at a charge of −1, as scatterers of heat", "Al on Si's site in 3C-SiC, at each charge, as a scatterer of heat", "Al on Si's site in different crystals, at a charge of −1, as a scatterer of heat"], "method": {"programs": "VASP 6.6.1 for the forces, phono3py 4.13 for three-phonon scattering and the Boltzmann equation, FourPhonon 1.3 for four-phonon scattering, and our own scripts for the sum over the three lowest branches, isotope scattering (by Tamura's formula), relaxations, force constants and T-matrix", "steps": ["The defect's spin and starting structure were taken from a separate search of ours in VASP, among several structures. By that search's energies in r²SCAN, set against HSE06's band edges, this is its stable charge for Fermi levels from 0.18 to 2.23 eV above the valence-band top, in a gap of 2.23 eV.", "It was relaxed in r²SCAN in supercells of 64 and 216 sites, and from r²SCAN's structure in HSE06 and in PBEsol in 64, each at that method's own lattice constants, in a uniform background charge. Since one k-point can distort a defect in the small supercell, r²SCAN relaxed it there with 4 symmetric ones, and the force that one alone then leaves was taken out of the other two methods' relaxations. Its distances and stretching constants are given for the large supercell in r²SCAN, and for the small one in the other two.", "In each of those, force constants were calculated for the guest and its first neighbours, and for any far-moved or spin-bearing atoms and their neighbours, by moves of ±0.02 Å, with symmetry used for equivalent atoms. In r²SCAN's small supercell that was done for the nearest 17 atoms, out to about the second neighbours, and every method takes the outer ones' part from there. HSE06 and PBEsol take the change from the small supercell to the large one from r²SCAN. Further out, to about 8 Å, the change in the force constants comes from the defect's strain and the pure crystal's third-order constants.", "Each phonon's rate of scattering is the T-matrix's, which holds to all orders for one defect in an endless crystal (after Mingo and others, 2010). It's averaged over the defect's orientations, multiplied by the concentration, and added to the phonon's other rates. A rate that is given for a frequency is a weighted mean over the phonons within about 12% of it, each scaled to it as the fourth power (or within about 20% and as the square, for the pure crystal's). So near a sharp resonance it can be far from the rate at that very frequency. Mass and bonds interfere, so their separate parts don't add up to the whole. A resonance here is a frequency at which one scattering channel's phase shift rises through an odd multiple of π/2, where that channel scatters as strongly as it can. It may be sharp or very broad, and is counted only if the shift goes on by at least 0.1π before it falls back. The shifts are found with the crystal's spectrum smoothed over about 0.2% of its highest frequency, so a resonance that needs a sharper feature of that spectrum, such as a flat band's edge, isn't counted. In 200 tests on coarser grids of frequencies and wavevectors, 96% gave the same result within 3%. In the others the lowest resonance moved by up to 60%, or was found on only one grid.", "The pure crystal was relaxed in each method, at 0 K and with no thermal expansion. HSE06's was relaxed in r²SCAN with the hybrid's change in the forces and stress added, as found in a supercell of 64 atoms.", "Its harmonic force constants come from moving each atom by ±0.02 Å, in r²SCAN in a supercell of 216 atoms. HSE06's and PBEsol's are those, plus the method's own difference from r²SCAN in 64 atoms. Each supercell has one k-point, away from Γ, and a cutoff of 420 eV. The dipoles' long-range part has VASP's Born charges in PBEsol, and the electronic permittivity in r²SCAN from our DFT code. It's multiplied by 1.02 in HSE06 and 0.92 in PBEsol, as fitted to their distant force constants.", "Its third- and fourth-order constants were fitted to the forces in small, randomly shaken supercells, in r²SCAN and in PBEsol. HSE06 has no fit of its own. It takes r²SCAN's, with the third order multiplied by 1.02, the ratio of the two methods' cubic forces in one shaken supercell.", "The conductivity is the lattice's alone, with three-phonon, four-phonon and natural isotope scattering, and is a mean over directions unless one is named. Relaxation times were summed over a mesh of 29,791 wavevectors, except in the three lowest branches, which our own script summed over 6,000 distinct ones that crowd towards Γ. There the three- and four-phonon rates are interpolated, with the three-phonon ones near Γ calculated on meshes two and four times as fine. For longer waves than were calculated, both are taken to fall as the square of the frequency. What the full solution of the Boltzmann equation adds to the relaxation times' result was taken from a mesh of 9,261 wavevectors, and the tunnelling between branches was added."], "known_error": "This method missed our pass mark against measurements at 300 K. For 11 impurities that give few free carriers, r²SCAN's added thermal resistivity is typically off by a factor of 1.6, either way, where the mark was 1.5. The worst three are off by 2.5 to 3, and the conductivity itself typically by 22%. Of 21 pairs of their samples that differ clearly, 15 are in the right order. A twelfth impurity gave no result. It's much worse for dopants that give free carriers. For five in Si, 3C-SiC and GaN, the measured added resistivity is typically four times r²SCAN's, and can be far more, probably because the carriers' own scattering is left out. So these values aren't those of a crystal with that many free carriers. The change in the force constants is cut off beyond the nearest atoms, in every method alike. Against r²SCAN's own forces for a frozen sound wave, on ten dopants, that put the bonds' part of the scattering off by about 10% in the middle of the acoustic band, and by a typical factor of 1.5 (2.7 at worst) at the lowest frequencies tested, either way. Against published calculations of 12 defects, r²SCAN's added resistivity is within 40% for nine. For three shallow dopants it's about two to four times smaller than theirs, which we haven't explained."}, "results": {"r²SCAN": {"mean_conductivity_at_300_K_without_free_carriers_W_per_m_K": {"pure": 477, "1e17 per cm³": 477, "1e18 per cm³": 476, "1e19 per cm³": 468, "1e20 per cm³": 413, "1e21 per cm³": 271}, "defects_per_cm3_that_lower_it_by": {"a tenth": 6.8e+19, "half": "over 1e21"}, "with_1e20_defects_per_cm3": {"fall_at_300_K_percent": 13, "added_thermal_resistivity_at_300_K_m_K_per_kW": 0.32, "conductivity_at_300_K_with_part_of_the_scattering_W_per_m_K": {"the change of mass alone": 476, "the change of the bonds alone": 405}, "other_conductivities_W_per_m_K": {"at 200 K": {"pure": 921, "with_defects": 755}, "at 400 K": {"pure": 317, "with_defects": 284}, "at 600 K": {"pure": 190, "with_defects": 177}, "with boundaries that limit free paths to 20 nm, at 300 K": {"pure": 37.9, "with_defects": 36.2}, "with boundaries that limit free paths to 100 nm, at 300 K": {"pure": 115, "with_defects": 103}, "with boundaries that limit free paths to 1000 nm, at 300 K": {"pure": 282, "with_defects": 237}}, "below_which_half_of_the_heat_is_carried_by_relaxation_times_at_300_K": {"frequency_THz": {"pure": 5.7}, "free_path_nm": {"pure": 470}}, "mean_scattering_rates_of_phonons_at_300_K_per_ns": {"2 THz": {"by_the_defects": 0.011, "by_their_mass_alone": 0.0001, "by_their_bonds_alone": 0.011, "in_the_pure_crystal": 1.9}, "3 THz": {"by_the_defects": 0.051, "by_their_mass_alone": 0.00055, "by_their_bonds_alone": 0.054, "in_the_pure_crystal": 9.2}, "4 THz": {"by_the_defects": 0.18, "by_their_mass_alone": 0.0019, "by_their_bonds_alone": 0.19, "in_the_pure_crystal": 8.1}, "6 THz": {"by_the_defects": 1.6, "by_their_mass_alone": 0.013, "by_their_bonds_alone": 1.8, "in_the_pure_crystal": 25}, "8 THz": {"by_the_defects": 13, "by_their_mass_alone": 0.075, "by_their_bonds_alone": 16, "in_the_pure_crystal": 28}, "12 THz": {"by_the_defects": 18, "by_their_mass_alone": 0.39, "by_their_bonds_alone": 22, "in_the_pure_crystal": 100}}}, "lowest_resonance": "none up to 13 THz, below which over 90% of the pure crystal's heat is carried", "the_guest's_neighbours": [{"to": "4 C", "distance_Å": 1.97, "stretching_constant_eV_per_Å2": 8.8}], "Si's_neighbours_in_the_pure_crystal": [{"to": "4 C", "distance_Å": 1.89, "stretching_constant_eV_per_Å2": 10.0}], "principal_stiffnesses_against_moving_that_atom_alone_eV_per_Å2": {"Al": [20.4, 20.4, 20.4], "Si in the pure crystal": [26.3, 26.3, 26.3]}}, "HSE06": {"mean_conductivity_at_300_K_without_free_carriers_W_per_m_K": {"pure": 517, "1e17 per cm³": 517, "1e18 per cm³": 516, "1e19 per cm³": 506, "1e20 per cm³": 440, "1e21 per cm³": 280}, "defects_per_cm3_that_lower_it_by": {"a tenth": 5.8e+19, "half": "over 1e21"}, "with_1e20_defects_per_cm3": {"fall_at_300_K_percent": 15, "added_thermal_resistivity_at_300_K_m_K_per_kW": 0.34, "conductivity_at_300_K_with_part_of_the_scattering_W_per_m_K": {"the change of mass alone": 516, "the change of the bonds alone": 431}, "other_conductivities_W_per_m_K": {"at 200 K": {"pure": 986, "with_defects": 791}, "at 400 K": {"pure": 344, "with_defects": 304}, "at 600 K": {"pure": 207, "with_defects": 190}, "with boundaries that limit free paths to 20 nm, at 300 K": {"pure": 39.1, "with_defects": 37.2}, "with boundaries that limit free paths to 100 nm, at 300 K": {"pure": 121, "with_defects": 107}, "with boundaries that limit free paths to 1000 nm, at 300 K": {"pure": 305, "with_defects": 250}}, "below_which_half_of_the_heat_is_carried_by_relaxation_times_at_300_K": {"frequency_THz": {"pure": 5.8}, "free_path_nm": {"pure": 510}}, "mean_scattering_rates_of_phonons_at_300_K_per_ns": {"2 THz": {"by_the_defects": 0.012, "by_their_mass_alone": 0.0001, "by_their_bonds_alone": 0.012, "in_the_pure_crystal": 1.9}, "3 THz": {"by_the_defects": 0.058, "by_their_mass_alone": 0.00056, "by_their_bonds_alone": 0.061, "in_the_pure_crystal": 8.5}, "4 THz": {"by_the_defects": 0.2, "by_their_mass_alone": 0.0019, "by_their_bonds_alone": 0.22, "in_the_pure_crystal": 7.4}, "6 THz": {"by_the_defects": 1.8, "by_their_mass_alone": 0.013, "by_their_bonds_alone": 2.1, "in_the_pure_crystal": 22}, "8 THz": {"by_the_defects": 14, "by_their_mass_alone": 0.075, "by_their_bonds_alone": 17, "in_the_pure_crystal": 28}, "12 THz": {"by_the_defects": 19, "by_their_mass_alone": 0.38, "by_their_bonds_alone": 23, "in_the_pure_crystal": 91}}}, "lowest_resonance": "none up to 13 THz, below which over 90% of the pure crystal's heat is carried", "the_guest's_neighbours": [{"to": "4 C", "distance_Å": 1.97, "stretching_constant_eV_per_Å2": 9.0}], "Si's_neighbours_in_the_pure_crystal": [{"to": "4 C", "distance_Å": 1.88, "stretching_constant_eV_per_Å2": 10.5}], "principal_stiffnesses_against_moving_that_atom_alone_eV_per_Å2": {"Al": [20.4, 20.4, 20.4], "Si in the pure crystal": [27.0, 27.0, 27.0]}}, "PBEsol": {"mean_conductivity_at_300_K_without_free_carriers_W_per_m_K": {"pure": 463, "1e17 per cm³": 463, "1e18 per cm³": 462, "1e19 per cm³": 453, "1e20 per cm³": 397, "1e21 per cm³": 253}, "defects_per_cm3_that_lower_it_by": {"a tenth": 6.2e+19, "half": "over 1e21"}, "with_1e20_defects_per_cm3": {"fall_at_300_K_percent": 14, "added_thermal_resistivity_at_300_K_m_K_per_kW": 0.36, "conductivity_at_300_K_with_part_of_the_scattering_W_per_m_K": {"the change of mass alone": 462, "the change of the bonds alone": 389}, "other_conductivities_W_per_m_K": {"at 200 K": {"pure": 892, "with_defects": 720}, "at 400 K": {"pure": 306, "with_defects": 272}, "at 600 K": {"pure": 182, "with_defects": 169}, "with boundaries that limit free paths to 20 nm, at 300 K": {"pure": 37.5, "with_defects": 35.7}, "with boundaries that limit free paths to 100 nm, at 300 K": {"pure": 113, "with_defects": 100}, "with boundaries that limit free paths to 1000 nm, at 300 K": {"pure": 279, "with_defects": 231}}, "below_which_half_of_the_heat_is_carried_by_relaxation_times_at_300_K": {"frequency_THz": {"pure": 5.5}, "free_path_nm": {"pure": 510}}, "mean_scattering_rates_of_phonons_at_300_K_per_ns": {"2 THz": {"by_the_defects": 0.014, "by_their_mass_alone": 0.00012, "by_their_bonds_alone": 0.014, "in_the_pure_crystal": 2.6}, "3 THz": {"by_the_defects": 0.067, "by_their_mass_alone": 0.00065, "by_their_bonds_alone": 0.071, "in_the_pure_crystal": 8.7}, "4 THz": {"by_the_defects": 0.24, "by_their_mass_alone": 0.0023, "by_their_bonds_alone": 0.27, "in_the_pure_crystal": 7.2}, "6 THz": {"by_the_defects": 2.5, "by_their_mass_alone": 0.016, "by_their_bonds_alone": 2.9, "in_the_pure_crystal": 25}, "8 THz": {"by_the_defects": 18, "by_their_mass_alone": 0.099, "by_their_bonds_alone": 22, "in_the_pure_crystal": 32}, "12 THz": {"by_the_defects": 16, "by_their_mass_alone": 0.31, "by_their_bonds_alone": 19, "in_the_pure_crystal": 100}}}, "lowest_resonance": "none up to 13 THz, below which over 90% of the pure crystal's heat is carried", "the_guest's_neighbours": [{"to": "4 C", "distance_Å": 1.97, "stretching_constant_eV_per_Å2": 8.8}], "Si's_neighbours_in_the_pure_crystal": [{"to": "4 C", "distance_Å": 1.89, "stretching_constant_eV_per_Å2": 10.1}], "principal_stiffnesses_against_moving_that_atom_alone_eV_per_Å2": {"Al": [19.2, 19.2, 19.2], "Si in the pure crystal": [25.2, 25.2, 25.2]}}}, "agreement": "At 300 K, 1e20 of these defects per cm³ lower the mean conductivity by 13% in r²SCAN, 15% in HSE06 and 14% in PBEsol. So the methods agree closely on the added resistivity, whose largest value is 1.12 times the smallest. Beside that of the Si that it replaces, the guest's mean stiffness is 23% lower in r²SCAN, 24% lower in HSE06 and 24% lower in PBEsol. In every method the change of the bonds alone scatters more than that of mass. None of them has a resonance in the range that was searched.", "structure": {"host": {"cell_in_Å": {"r²SCAN": {"a": 4.354}, "HSE06": {"a": 4.344}, "PBEsol": {"a": 4.358}}, "sites_in_r²SCAN": [["Si", "4a", 0.0, 0.0, 0.0], ["C", "4c", 0.25, 0.25, 0.25]], "starting_structure": "a measured one from the Crystallography Open Database"}, "the_guest's_place_in_r²SCAN_as_fractions_of_the_cell": [0.0, 0.0, 0.0], "nearby_atoms_in_r²SCAN_in_Å_from_the_guest_with_x_along_a_and_y_in_the_plane_of_a_and_b": [["Al", 0.0, 0.0, 0.0], ["C", 1.14, 1.14, 1.14], ["C", -1.14, -1.14, 1.14], ["C", -1.14, 1.14, -1.14], ["C", 1.14, -1.14, -1.14], ["Si", 2.18, 2.18, 0.02], ["Si", -2.18, -2.18, 0.02], ["Si", -2.18, 0.02, -2.18], ["Si", -0.02, 2.18, -2.18], ["Si", 2.18, 0.02, 2.18], ["Si", -0.02, -2.18, 2.18], ["Si", 2.18, -2.18, -0.02], ["Si", 0.02, -2.18, -2.18], ["Si", 2.18, -0.02, -2.18], ["Si", -2.18, 2.18, -0.02], ["Si", -2.18, -0.02, 2.18], ["Si", 0.02, 2.18, 2.18]]}, "notes": {"on all the methods": ["These values are for this defect alone, spread at random, with no clusters or precipitates. The higher concentrations may be far more than the crystal can dissolve.", "A charged defect comes with free carriers or with other defects that balance its charge, and their own scattering is left out, as is any heat that carriers conduct. For a shallow dopant, the free carriers can scatter more than the dopant does.", "The charge's pull on the ions is included only within the supercell. In 16 tests in r²SCAN, carrying it on to 11 Å by Coulomb's law typically raised the added resistivity by about 10% (from −4 to +21%), so it's probably a little low here, unless other charges screen that pull. The rates at the lowest frequencies typically rose by half, and at most nearly threefold, while some others fell. In 56 more tests it moved the lowest resonance by over 10% in about a tenth, and at most by a factor of two.", "Spin–orbit coupling is left out.", "In r²SCAN, the added resistivity at 1e20 per cm³ changes by 3% without the finest mesh of wavevectors, by relaxation times, and by 0.93% if the second neighbours' own force constants come from the strain alone.", "The pure crystal's own force constants and scattering rates were calculated once beforehand, in 93 core-hours, which the runs below leave out.", "VASP prints its BRMIX warning once in a charged cell's first, rough run, since that starts from neutral atoms' density. That one is harmless."]}, "run_times": ["r²SCAN relaxation in VASP, 2 runs (64 to 216 atoms): 105 to 675 s each on 32 vCPUs (AMD EPYC).", "r²SCAN relaxation in VASP (64 atoms): 50 s on 16 vCPUs (AMD EPYC).", "r²SCAN force constants in VASP (64 atoms): 458 s on 16 vCPUs (AMD EPYC).", "the change in the force constants, and the supercell's stability, 4 runs: 2 s each on 4 vCPUs (AMD EPYC).", "r²SCAN force constants in VASP, 2 runs (216 atoms): 1,031 to 1,413 s each on 32 vCPUs (AMD EPYC).", "the T-matrix, and the Boltzmann equation in phono3py, 3 runs: 254 to 395 s each on 16 vCPUs (AMD EPYC, Intel Xeon).", "the scattering's phase shifts, for any resonances, 3 runs: 101 to 113 s each on 16 vCPUs (AMD EPYC).", "HSE06 relaxation in VASP (64 atoms): 136 s on 16 vCPUs (Intel Xeon).", "HSE06 force constants in VASP (64 atoms): 587 s on 16 vCPUs (AMD EPYC).", "PBEsol relaxation in VASP (64 atoms): 36 s on 16 vCPUs (AMD EPYC).", "PBEsol force constants in VASP (64 atoms): 119 s on 16 vCPUs (AMD EPYC)."]}